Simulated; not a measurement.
{"formula": "Na3Pb2NpS6", "space_group": "C2/m", "property": "Bader charges", "method": {"name": "r²SCAN, with Bader's analysis of the density", "program": "our DFT code", "known_error": "In our tests on over 100 crystals, our DFT code's and VASP's mean charges of an element differed by 0.01 e in the median, and by about 0.3 e at most, in perchlorates, where our DFT code's match a calculation with all the electrons."}, "notes": ["Sites are numbered by element in the order of the structure's list, and are given only where an element's atoms differ by 0.05 e or more.", "A Bader charge is not an oxidation state: in a salt it's usually smaller, and in an alloy it also counts how the atoms share the space.", "Our own script averages the atoms' charges, and gives any maximum of the density on a bond between two like atoms of a non-metal or metalloid to those atoms.", "The values leave out spin–orbit coupling.", "The remaining notes are on the crystal's structure and ground state.", "A partly filled 5f shell has several states in r²SCAN, and a calculation can end in one that is up to 0.1 eV per atom above the lowest, with another gap and another ranking of the magnetic orders.", "The ground state's moments on neptunium are the spins alone, without the orbital moments that spin–orbit coupling brings. The real moments on neptunium, and their order, may be quite different, or they may vanish.", "r²SCAN puts the filled 5f levels of neptunium too high and the empty ones too low, so the real gap may be much wider than r²SCAN's.", "With spin–orbit coupling a gap in r²SCAN is usually too narrow, so it needn't be nearer the real one than the gap without.", "r²SCAN can choose the wrong magnetic order, or give one to a crystal that really has none."], "values": {"mean_charges_e": {"Na": 0.87, "Pb": 1.07, "Np": 2.05, "S": -1.13}, "charges_of_unlike_sites_e": {"S1": -1.08, "S2": -1.16}, "mean_basin_volumes_Å3": {"Na": 9.8, "Pb": 24.3, "Np": 18.3, "S": 32.5}}, "structure": {"cell": {"a": 7.198, "b": 12.407, "c": 6.94, "beta": 110.13}, "sites": [["Na", "2a", 0, 0, 0], ["Na", "4g", 0, 0.3277, 0], ["Pb", "4h", 0, 0.1688, 0.5], ["Np", "2d", 0, 0.5, 0.5], ["S", "4i", 0.2783, 0, 0.7268], ["S", "8j", 0.2322, 0.3486, 0.7376]], "relaxed_in": "r²SCAN", "starting_structure": "a calculated one from the Alexandria database"}, "ground_state": {"method": "r²SCAN", "program": "our DFT code", "energy_above_hull_meV_per_atom": 17, "magnetic_order": "antiferromagnetic"}, "run_times": {"this_property": ["Our DFT code, r²SCAN single point with Bader charges (24 atoms, 90 k-points, spin-polarised): 4.9 min on 16 vCPUs (Intel Xeon)."]}}